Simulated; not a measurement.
{"formula": "NH4BAsO4F", "space_group": "Cc", "property": "Seebeck coefficient against doping and temperature", "of": {"carriers": "electrons"}, "method": {"name": "Boltzmann equation at a constant relaxation time, on HSE06's bands with spin–orbit coupling, as our own script fitted them to its levels and r²SCAN's", "program": "The DFT code and BoltzTraP2 26.3.1", "known_error": "In our only tests with gaps over 1 eV in r²SCAN, on three oxides and TiCoSb, whose gaps reach 2.2 eV, it fell short of all 14 measured coefficients, typically by a third. Our checks add no k-points between the lines that a note describes, so a value can occasionally be off by several times what they show, above all where many bands cross near an edge, as in a supercell."}, "notes": ["Each mass is that of one parabolic band with as many electrons and the same conductivity or Seebeck coefficient.", "The values without an axis are for grains of all orientations side by side. In so low a symmetry the axes are the conductivity's principal ones, which are found anew at each doping and temperature.", "While one sign of carrier conducts, the coefficient depends on how the relaxation time changes with energy, and not on its length. The second set of values has scattering in proportion to the density of states, which in doped crystals missed measurements by more, nearly always falling short, and sometimes had the wrong sign.", "The highest power factor is sought among the dopings of 10¹⁷ to 10²¹ per cm³ that give the coefficient the carriers' own sign, and leave the Fermi level within 0.5 eV of the gap.", "Doping only moves the Fermi level in the static crystal's bands, which is crude at 10²¹ per cm³. Phonon drag and polarons are left out, and whether the crystal can be so doped or so heated isn't calculated.", "The remaining notes are on the crystal's structure and ground state.", "The gap in r²SCAN+rVV10 is typically 20 to 30% too narrow, by our tests."], "structure": {"cell": {"a": 4.404, "b": 8.079, "c": 12.468, "beta": 90.15}, "sites": [["N", "4a", 0, 0.1487, 0], ["H", "4a", 0.0365, 0.1545, 0.0807], ["H", "4a", 0.1773, 0.0856, -0.0357], ["H", "4a", 0.302, 0.4137, 0.4836], ["H", "4a", 0.487, 0.2334, 0.468], ["B", "4a", 0.1101, 0.16, 0.6948], ["As", "4a", 0.103, 0.4826, 0.7777], ["O", "4a", 0.2764, 0.3104, 0.7271], ["O", "4a", 0.3341, 0.0264, 0.6831], ["O", "4a", 0.3821, 0.3714, 0.2774], ["O", "4a", 0.4837, 0.0305, 0.4025], ["F", "4a", 0.4752, 0.3223, 0.0936]], "relaxed_in": "r²SCAN+rVV10", "starting_structure": "a measured one from the Crystallography Open Database"}, "values": {"net_doping_per_cm3": [1e+18, 1e+19, 1e+20, 1e+21], "seebeck_coefficient_microvolt_per_K": {"300 K": [-432, -240, -84, -20], "600 K": [-524, -328, -148, -39], "900 K": [-578, -380, -193, -58]}, "seebeck_coefficient_with_scattering_by_density_of_states_microvolt_per_K": {"300 K": [-386, -196, -55, -4], "600 K": [-474, -278, -105, -7], "900 K": [-524, -327, -143, -13]}, "seebeck_coefficient_by_axis_microvolt_per_K": {"best conducting": {"300 K": [-433, -240, -85, -22], "600 K": [-525, -328, -149, -44], "900 K": [-580, -383, -196, -66]}, "second": {"300 K": [-432, -239, -84, -20], "600 K": [-523, -327, -147, null], "900 K": [-576, -378, -190, -60]}, "third": {"300 K": [-432, -239, -84, null], "600 K": [-524, -327, -147, null], "900 K": [-577, -380, -192, null]}}, "conductivity_over_relaxation_time_1e18_per_ohm_m_s": {"300 K": [0.044, 0.44, 4.2, 31], "600 K": [0.042, 0.42, 4.0, 30], "900 K": [0.04, 0.4, 3.9, 29]}, "conductivity_over_relaxation_time_by_axis_1e18_per_ohm_m_s": {"best conducting": {"300 K": [0.047, 0.47, 4.5, 36], "600 K": [0.045, 0.45, 4.4, 35], "900 K": [0.043, 0.43, 4.2, 34]}, "second": {"300 K": [0.043, 0.43, 4.1, 30], "600 K": [0.041, 0.41, 3.9, 29], "900 K": [0.039, 0.39, 3.7, 28]}, "third": {"300 K": [0.042, 0.41, 3.9, null], "600 K": [0.04, 0.39, 3.8, null], "900 K": [0.038, 0.37, 3.6, null]}}, "fermi_level_above_the_conduction_band_bottom_eV": {"300 K": [-0.06, 0.0, 0.12, 0.49], "600 K": [-0.19, -0.06, 0.1, 0.48], "900 K": [-0.33, -0.15, 0.06, 0.47]}, "conductivity_mass_in_electron_masses": {"300 K": [0.64, 0.64, 0.68, 0.91], "600 K": [0.67, 0.67, 0.7, 0.93], "900 K": [0.71, 0.71, 0.73, 0.96]}, "seebeck_mass_in_electron_masses": {"300 K": [0.62, 0.62, 0.64, 0.66], "600 K": [0.63, 0.63, 0.64, 0.66], "900 K": [0.64, 0.64, 0.65, 0.65]}, "highest_power_factor_over_relaxation_time_1e10_W_per_m_K2_s": {"300 K": 3.2, "600 K": 8.8, "900 K": 15}, "doping_at_that_power_factor_per_cm3": {"300 K": 4e+19, "600 K": 1e+20, "900 K": 2e+20}, "seebeck_coefficient_at_that_power_factor_microvolt_per_K": {"300 K": -132, "600 K": -138, "900 K": -143}, "gap_of_these_bands_eV": 6.86}, "ground_state": {"method": "r²SCAN+rVV10", "program": "dft", "energy_above_hull_meV_per_atom": 20, "magnetic_order": "none"}, "notes_on_the_results": {"notes": ["The bands are r²SCAN's, corrected by a fit to HSE06's own levels at 41 k-points. Near the edges the fit misses a point that is left out of it by about 2 meV, on average.", "The bands have a gap of 6.86 eV, against a gap of 5.55 eV in r²SCAN with spin–orbit coupling.", "The sums count the calculated bands' states within 1.2 eV of the band edges, with BoltzTraP2's limit on the Fermi function's argument (fd._FD_XMAX) set to 60. For the second set, our script finds the mean squared velocity at each energy in bins of 0.005 meV, on up to eight randomly shifted k-meshes.", "BoltzTraP2 interpolated the bands from 657 k-points that symmetry leaves distinct, and misses further points near the edges by about 1 meV. The crystal's lattice planes lie up to 12.5 Å apart, so each k-point near a band edge was put on a line of 16 across the zone, at right angles to those planes. As a check, the sums were repeated with lines of half as many, and with a Fourier series that is smoother from one line to the next, each time with other random shifts. That changes the given tables of Seebeck coefficients and conductivities by 4% or less, with a coefficient's size taken as at least 86 μV/K and at most 500. Any that it changes by over 5%, or doesn't give, is null, as is an axis's coefficient wherever its conductivity is. So is any mass or power factor that rests on one, or itself changes by over 10%, or whose best doping isn't settled."]}, "run_times": {"this_property": ["r²SCAN single point (24 atoms, 50 k-points): 15 s on 4 vCPUs (AMD EPYC).", "r²SCAN single point (24 atoms, 192 k-points): 11 s on 16 vCPUs (AMD EPYC).", "r²SCAN single point with band energies (24 atoms, 50 k-points, bands at 75 k-points): 13 s on 16 vCPUs (AMD EPYC).", "r²SCAN single point with band energies (24 atoms, 50 k-points, bands at 5 k-points): 15 s on 4 vCPUs (AMD EPYC).", "r²SCAN+SOC single point with band energies, 5 runs (24 atoms, 50 k-points): from 14 s (bands at 4 k-points) to 46 s (bands at 60 k-points) on 16 vCPUs (AMD EPYC), summing to 2.2 min.", "Gaussian-process model of a hybrid's correction to the bands, 3 runs: 1 to 2 s each on 4 vCPUs (Intel Xeon), summing to 5 s.", "HSE06+SOC single point with band energies, 2 runs (24 atoms, 24 k-points, light settings): 2.8 min (bands at 12 k-points) and 3.1 min (bands at 18 k-points) on 16 vCPUs (AMD EPYC).", "r²SCAN+SOC single point with band energies, 5 runs (24 atoms, 50 k-points): from 93 s to 2.5 min (both of those: bands at 111 k-points) on 16 vCPUs (Intel Xeon), summing to 10 min.", "BoltzTraP2, band interpolation and Boltzmann transport, 3 runs (24 atoms, 24 bands): from 58 s (333 irreducible k-points) to 1.9 min (657 irreducible k-points) on 4 vCPUs, summing to 3.9 min.", "Together these used 5.3 vCPU-hours."]}}